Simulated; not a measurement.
{"formula": "Mg2CdSeS2", "space_group": "Cmc2_1", "property": "point defect", "of": {"defect": "Ni on Mg's site"}, "method": {"name": "HSE06 supercell at one k-point, with the atoms held where r²SCAN+rVV10 left them after a search in PBEsol, and corrected for its size", "program": "VASP 6.6.1, with our DFT code for the band gap and the permittivities, and pydefect 0.10.1 for the correction", "known_error": "Twelve levels of V to Ni in five semiconductors, none an oxide or halide, lay 0.2 eV too near the valence band on average and up to 0.75."}, "notes": ["Charges from +4 to −2 were calculated, in a supercell of 48 atoms whose images lie 9.7 Å apart. There, at one mean-value k-point, away from Γ, VASP relaxed 33 defect structures with PBEsol, and then, with r²SCAN+rVV10, the best at each charge that the defect held. A relaxation stops, often at its first step in the second functional, once it is predicted to gain under 4 meV more in the first or 8 meV in the second, and that gain is counted. One that runs out of steps may have up to 50 meV left. The size correction (after Kumagai and Oba) uses a static permittivity of 7.0 to 7.7 by axis.", "VASP then ran HSE06 on four of the defect's structures and on the perfect cell, with the atoms held. Those are the states that were stable in r²SCAN or might become so, with any other spin that lay lowest in PBEsol but that neither of the two could hold, and the hybrid hasn't tested any other charge. The valence-band top is the perfect cell's highest level, moved by r²SCAN's step from its k-point to the true top, and the gap of 3.4 eV is HSE06's by our DFT code.", "Where Ni has a partly filled d or f shell, its levels are less sure, since its structures and spins come from semilocal functionals, and a hybrid too can misplace such a shell.", "An electron that might trap itself beside it wasn't sought. Only the nearest neighbours are listed, so longer bonds may be left out.", "The remaining notes are on the crystal's structure and ground state.", "The gap in r²SCAN+rVV10 is typically 20 to 30% too narrow, by our tests."], "caution": "Some of these results are doubtful; see the notes after them.", "structure": {"cell": {"a": 12.379, "b": 7.112, "c": 6.644}, "sites": [["Mg", "8b", 0.1739, 0.1601, 0], ["Cd", "4a", 0, 0.3201, 0.4829], ["Se", "4a", 0, 0.3205, 0.8823], ["S", "8b", 0.1735, 0.1604, 0.3684]], "relaxed_in": "r²SCAN+rVV10", "starting_structure": "a calculated one from the Alexandria database"}, "values": {"host_band_gap_eV": 3.44, "stable_charges": [1, 0, -1], "transition_levels": [{"charges": "+1/0", "above_valence_band_eV": 0.25, "below_conduction_band_eV": 3.19}, {"charges": "0/-1", "above_valence_band_eV": 2.79, "below_conduction_band_eV": 0.65}]}, "ground_state": {"method": "r²SCAN+rVV10", "program": "our DFT code", "energy_above_hull_meV_per_atom": 59, "magnetic_order": "none"}, "notes_on_the_results": {"notes": ["As the Fermi level rises through the gap, the defect's charge goes from +1 to 0, then −1. (+1/0) lies 0.25 eV above the valence-band top and 3.19 eV below the conduction-band bottom. (0/−1) lies 2.79 eV above the valence-band top and 0.65 eV below the conduction-band bottom.", "Counting from the valence-band top, the study from r²SCAN+rVV10's energies, in the same gap, has (+1/0) at 0.74 eV; (0/−1) at 2.80 eV.", "At a charge of 0, with two unpaired electrons and 89% of the atoms' spin on one Ni, it has 3 S at 2.30 Å and 1 Se at 2.46 Å, where Mg had 3 S at 2.44 Å and 1 Se at 2.56 Å. At a charge of −1, with one unpaired electron and 98% of the atoms' spin on one Ni, it has 3 S at 2.30 Å and 1 Se at 2.48 Å, where Mg had 3 S at 2.44 Å and 1 Se at 2.56 Å. At a charge of +1, with three unpaired electrons and 68% of the atoms' spin on one Ni, it has 3 S at 2.25 Å and 1 Se at 2.38 Å, where Mg had 3 S at 2.44 Å and 1 Se at 2.56 Å.", "In HSE06 some of the charge is in a band at a charge of +4, so that state is left out.", "HSE06 often makes so wide a gap too narrow, by a few tenths of an eV or, in the widest, by over 2 eV, so levels may lie further from one edge or both than is given, and one just inside the true gap may be missed."]}, "run_times": {"this_property": ["Our DFT code, r²SCAN single point, 2 runs (12 atoms): 8 s (36 k-points) and 43 s (128 k-points) on 4 vCPUs.", "Our DFT code, r²SCAN single point with band energies, 3 runs (12 atoms): from 18 s (36 k-points, bands at 4 k-points) to 36 s (36 k-points, bands at 63 k-points) on 4 vCPUs (Intel Xeon), summing to 77 s.", "Our DFT code, HSE06 single point with band energies (12 atoms, 36 k-points, bands at 1 k-point): 70 s on 16 vCPUs (Intel Xeon).", "Our DFT code, r²SCAN DFPT Γ-point phonons, permittivity and Born charges with their ground state (12 atoms, 72 k-points, further k-points of its own for the field's response): 35 s on 16 vCPUs (AMD EPYC).", "pydefect, finite-size charge corrections, 40 runs: 2 to 4 s each on 4 vCPUs, summing to 88 s.", "Its runs, timed or not, include those on the perfect crystal, and the semilocal search for the defect's structures."]}}